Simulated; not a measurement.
{"formula": "C20H18Fe3N4O18", "space_group": "P-1", "property": "altermagnetism and spin splitting", "method": {"name": "r²SCAN+rVV10", "program": "dft", "known_error": "Its classing of a given order agreed with a second analysis for all 137 antiferromagnets in our tests, so it is as sure as the calculated order and structure."}, "notes": ["The remaining notes are on the crystal's structure and ground state.", "Without a U, the gap in r²SCAN+rVV10 of a compound with moments on an open d shell can be several times too narrow.", "r²SCAN+rVV10 can choose the wrong magnetic order, or give one to a crystal that really has none."], "values": {"is_altermagnet": false, "largest_spin_moment_within_a_sphere_μB": 3.5}, "structure": {"cell": {"a": 6.336, "b": 9.374, "c": 10.092, "alpha": 107.42, "beta": 90.23, "gamma": 102.05}, "sites": [["N", "2i", 0.271, 0.5083, 0.7695], ["N", "2i", 0.3314, 0.6629, 0.7953], ["H", "2i", -0.0056, 0.0128, 0.7289], ["H", "2i", 0.1568, 0.2709, 0.362], ["H", "2i", 0.1905, 0.1186, 0.4743], ["H", "2i", 0.2317, 0.0018, 0.7778], ["H", "2i", 0.2375, 0.8532, 0.0818], ["H", "2i", 0.3371, 0.0626, 0.3531], ["H", "2i", 0.3603, 0.8361, 0.4728], ["H", "2i", 0.3597, 0.7253, 0.8977], ["H", "2i", 0.4024, 1.0112, 0.1063], ["Fe", "1a", 0, 0, 0], ["Fe", "2i", 0.2053, 0.304, 0.8364], ["C", "2i", 0.1905, 0.3559, 0.1353], ["C", "2i", 0.2033, 0.3942, 0.3874], ["C", "2i", 0.2236, 0.4594, 0.2808], ["C", "2i", 0.2316, 0.4203, 0.6378], ["C", "2i", 0.2457, 0.4855, 0.5256], ["C", "2i", 0.2821, 0.6204, 0.3116], ["C", "2i", 0.3036, 0.6964, 0.1994], ["C", "2i", 0.3059, 0.6463, 0.5567], ["C", "2i", 0.3206, 0.7124, 0.4486], ["C", "2i", 0.3552, 0.7392, 0.7003], ["O", "2i", 0.1154, 0.2155, 0.117], ["O", "2i", 0.1122, 0.0544, 0.8076], ["O", "2i", 0.1353, 0.7207, 0.1499], ["O", "2i", 0.1805, 0.2753, 0.622], ["O", "2i", 0.1975, 0.0339, 0.3899], ["O", "2i", 0.2448, 0.4149, 0.0396], ["O", "2i", 0.2848, 0.9387, 0.0414], ["O", "2i", 0.4217, 0.8841, 0.7386], ["O", "2i", 0.4879, 0.7449, 0.1646]], "relaxed_in": "r²SCAN+rVV10", "starting_structure": "a measured one from the Crystallography Open Database"}, "ground_state": {"method": "r²SCAN+rVV10", "program": "dft", "energy_above_hull_meV_per_atom": 166, "magnetic_order": "antiferromagnetic"}, "notes_on_the_results": {"notes": ["In the calculated order, spins are parallel out to 3.72 Å, and opposed in all of the Fe2–Fe2 pairs at 5.03 Å and in none at 5.29 Å. An element's sites are numbered as they come in the structure. The real crystal's pattern can be another.", "It isn't an altermagnet, since a translation takes one spin's atoms to the other's, which makes the two spins' bands the same at every k-point. None of the orders that were searched is one."]}}